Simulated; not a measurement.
{"formula": "NbMn12", "space_group": "I-4m2", "property": "electric field gradients and quadrupole couplings", "method": {"name": "r²SCAN", "program": "dft", "known_error": "In our tests on 74 crystals, none a known magnet or with a U, 83 quadrupole couplings lay typically 10% from the measured ones, but small ones can be far off, and in four salts with nearly degenerate d orbitals Fe's Mössbauer splittings were mostly 1.6 to 3 times too large."}, "notes": ["The gradients are for atoms at rest. Vzz is the tensor's principal value of largest size. A coupling is the size of eQVzz/h, for the isotope's tabulated quadrupole moment Q (Stone, IAEA, INDC(NDS)-0833, 2021). A site's number counts its element's sites in the structure's order.", "The gradients are those of the magnetic state, whose order, uneven filling of the orbitals or slight distortion can give a site a gradient or an asymmetry that the structure's symmetry forbids. Where it makes a site's atoms differ, the largest is given. An NQR line leaves out the hyperfine field of that order, which would split it.", "The remaining notes are on the crystal's structure and ground state.", "A non-collinear magnetic order, of which none was calculated, may be lower.", "r²SCAN can give a metal moments that are too large, or that the real one lacks, and can choose the wrong order.", "r²SCAN's large moments on Mn made several metals' volumes over 5% too large in our tests."], "caution": "Some of these results are doubtful; see the notes after them.", "values": {"sites": {"Nb": {"Vzz_1e21_V_per_m2": -0.74, "asymmetry": 0.0, "Vzz_axis": "along c", "isotope": "93Nb", "quadrupole_coupling_size_MHz": 5.75, "highest_NQR_line_MHz": 0.958}, "Mn1": {"Vzz_1e21_V_per_m2": -2.96, "asymmetry": 0.35, "isotope": "55Mn", "quadrupole_coupling_size_MHz": 23.6, "highest_NQR_line_MHz": 6.91}, "Mn2": {"Vzz_1e21_V_per_m2": -2.66, "asymmetry": 0.26, "isotope": "55Mn", "quadrupole_coupling_size_MHz": 21.3, "highest_NQR_line_MHz": 6.29}, "Mn3": {"Vzz_1e21_V_per_m2": 2.91, "asymmetry": 0.05, "isotope": "55Mn", "quadrupole_coupling_size_MHz": 23.2, "highest_NQR_line_MHz": 6.97}}}, "structure": {"cell": {"a": 8.752, "c": 4.977}, "sites": [["Nb", "2a", 0, 0, 0], ["Mn", "8h", 0.2475, 0.7475, 0.25], ["Mn", "8i", 0.2121, 0, 0.5287], ["Mn", "8i", 0.346, 0, 0.036]], "relaxed_in": "r²SCAN", "starting_structure": "a calculated one from the Open Quantum Materials Database"}, "ground_state": {"method": "r²SCAN", "program": "dft", "energy_above_hull_meV_per_atom": 107, "magnetic_order": "antiferromagnetic"}, "notes_on_the_results": {"notes": ["By Löwdin's projections, Nb's d orbitals hold 4.63 electrons, and dxy + dx²−y² − (dxz + dyz)/2 − dz² is −0.08, with z along the axis of Vzz. These counts move charge from anions to cations, so they compare only between sites with like neighbours, and to about 0.03 electron. A positive imbalance makes Vzz more positive, but uneven p orbitals, which aren't counted, often outweigh it.", "At Mn1, Mn2 and Mn3, a coarser mesh of k-points may change the gradient by up to a quarter, or by 0.04 × 10²¹ V/m² where it is small.", "The remaining notes are on the crystal's structure and ground state.", "The crystal's relaxation began in space group I4/mmm with 13 atoms in the primitive cell, and didn't keep that symmetry."]}, "run_times": {"this_property": ["r²SCAN single point with electric field gradients, 2 runs (26 atoms, spin-polarised): 55 s (160 k-points) and 66 s (252 k-points) on 16 vCPUs (AMD EPYC).", "r²SCAN single point (26 atoms, 324 k-points, spin-polarised): 2.2 min on 16 vCPUs (AMD EPYC).", "Together these used 67 vCPU-minutes."]}}